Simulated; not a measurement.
{"formula": "RbNaIrCl6", "space_group": "P312", "property": "refractive index and optical absorption", "method": {"name": "r²SCAN+rVV10 by independent particles, moved to HSE06's gap, without excitons, local fields, phonons or spin–orbit coupling", "program": "dft", "known_error": "We have no test on magnets, and in our tests on 54 other crystals with direct gaps over 1.2 eV, it missed the refractive index measured below the gap by 3% on average."}, "notes": ["Spin–orbit coupling, which is left out, may change the gap and this spectrum.", "The onsets share the error of HSE06's gap. In our one test on a magnet of a 4d or 5d metal HSE06's gap was about 2 eV wider than the measured one, and in 44 magnetic insulators of 3d metals it missed by 0.7 eV on average.", "The remaining notes are on the crystal's structure and ground state.", "Without a U, the gap in r²SCAN+rVV10 of a compound with moments on an open d shell can be several times too narrow.", "The magnetic orders were compared without spin–orbit coupling, which is strong on Ir, and can change which is lowest.", "r²SCAN+rVV10 can choose the wrong magnetic order, or give one to a crystal that really has none."], "caution": "Some of these results are doubtful; see the notes after them.", "values": {"refractive_index_at_long_wavelengths": 1.86, "electronic_permittivity": 3.46, "refractive_index_at_589_nm": 1.87, "refractive_index_at_589_nm_by_polarisation": {"across c": 1.79, "along c": 2.02}, "birefringence_at_long_wavelengths": 0.096, "birefringence_at_589_nm": 0.26, "abbe_number": null, "onset_of_direct_absorption_at_1_per_μm_eV": 1.49, "onset_above_band_gap_eV": 0.08, "onset_of_direct_absorption_at_10_per_μm_eV": 1.56, "direct_absorption_at_589_nm_per_μm": 0, "efficiency_of_an_ideal_solar_cell_0.5_μm_thick_by_direct_absorption_percent": 21.9}, "structure": {"cell": {"a": 6.722, "c": 6.854}, "sites": [["Rb", "1a", 0, 0, 0], ["Na", "1d", "1/3", "2/3", 0.5], ["Ir", "1f", "2/3", "1/3", 0.5], ["Cl", "6l", 0.387, 0.0473, 0.6961]], "relaxed_in": "r²SCAN+rVV10", "starting_structure": "a calculated one from the Alexandria database"}, "ground_state": {"method": "r²SCAN+rVV10", "program": "dft", "energy_above_hull_meV_per_atom": 82, "magnetic_order": "antiferromagnetic"}, "notes_on_the_results": {"notes": ["Every transition is moved up by 1.14 eV, which makes the least direct gap 1.42 eV, as in HSE06. That is also its band gap, to within 0.02 eV.", "The transition across r²SCAN+rVV10's least direct gap is forbidden or nearly so: its Kane energy 2|p|²/m is under 0.01 eV. No transition at that point up to 3.0 eV higher has a mean Kane energy of 1 eV.", "Some polarisation reaches 1 per μm at 1.48 eV, and at 1.81 eV all of them do, a spread of 0.33 eV. By axis, it is first reached at 1.48 eV across c and 1.80 eV along c.", "Up to 8 eV, the mean ε₂, smoothed by 0.1 eV, has 6 peaks, of which the lowest in energy and the most prominent are 1.2 at 1.6 eV, 2.4 at 3.2 eV, 4.6 at 5.6 eV and 9.4 at 7.2 eV.", "The mean index rises by 0.4165 from 656 to 486 nm, for an Abbe number of 2.1, which doesn't count, since the crystal absorbs at or near those wavelengths.", "Sunlight (AM1.5G) offers 32.5 mA/cm² above the band gap of 1.41 eV, of which a film 500 nm thick on a mirror, with no reflection at its front, absorbs 21.6. With only the radiative loss of a perfect absorber with that gap, a film's efficiency would be 21.9%. That is as uncertain as the absorption near the edge.", "The shift exceeds the gap that it corrects, so the strength of the absorption near the edge is uncertain. Where that absorption is strong, the index is uncertain too, even at long wavelengths. In a magnet one shift for all transitions is crude, and those within an ion's own shell, which colour many such crystals, are missing. If p, d or f levels of Ir form a band edge, spin–orbit coupling mixes them, which can brighten a weak or forbidden transition, though not one that parity forbids, and can shrink the spread between polarisations.", "The order of its spins splits polarisations that the given structure makes alike, so the spread of the onsets is unsure, and the birefringence may owe something to that order.", "The remaining notes are on the crystal's structure and ground state.", "Spin–orbit coupling takes the ground state's largest spin moment from 0.55 to 0.29 μB."]}, "run_times": {"this_property": ["HSE06 single point with band energies (18 atoms, 18 k-points, bands at 4 k-points, spin-polarised): 2.0 min on 16 vCPUs (Intel Xeon).", "r²SCAN+rVV10 single point with independent-particle optics (18 atoms, 256 k-points, 181 bands, k·p interpolation between the k-points, spin-polarised): 5.1 min on 16 vCPUs (Intel Xeon).", "r²SCAN+rVV10 single point with independent-particle optics (18 atoms, 256 k-points, 1 k-point for the optics, 34 empty bands, spin-polarised): 97 s on 16 vCPUs (AMD EPYC).", "Together these used 2.3 vCPU-hours."]}}